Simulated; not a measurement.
{"material": "amorphous SiO₂/largely crystalline HfO₂ with an oxide layer of 50% Dy and 50% Gd, at 3.6×10¹⁴ cations/cm²", "family": "thinner and thicker dipole layers between amorphous silica and largely crystalline hafnia", "design": {"dopant": "Dy", "codopant": "Gd", "share": 50, "cations": 4}, "added_cations_1e14_per_cm2": {"Dy": 1.81, "Gd": 1.81}, "method": "Learned potentials made this structure. NEP89 quenched the two films, and PET-MAD relaxed them, and then, with every mass set to 25 u, melted the middle of the stack at 5000 K, held it at 3200 K for 4.5 ps, cooled it to 1400 K in 9 ps and then to 100 K, and relaxed it. r²SCAN in VASP at 420 eV (PAW, Γ point, dipole correction) then relaxed it for up to 12 steps, towards 0.12 eV/Å. Atoms tagged 0 stayed where the potentials put them, and those tagged 2 moved as one body. A threshold shift is the vacuum step of a blank, which is the same stack with a layer of HfO₂, less this stack's. The learned potential is poor for open 4f shells, so it melted Y in place of Dy, and only the DFT relaxation tells the two apart. There Dy is trivalent, with its 4f electrons held in the core, so their levels are left out of the gap. The learned potential is poor for open 4f shells, so it melted Y in place of Gd, and only the DFT relaxation tells the two apart. There Gd is trivalent, with its 4f electrons held in the core, so their levels are left out of the gap. Our DFT code has no PAW file of Eu, Gd or Yb with 4f in the core, so VASP calculated these cells. The undoped ones are our DFT code's. The blank's layer has as many cations as this one. What HSE06 adds to the blank is taken from a blank with eight. No cell was tested for whether bonds still join the silica to the hafnia.", "check_against_measurements": "At this dose the method failed its check. With La, Al and Y, mean shifts from the blank were 0.165 V off, where predicting no shift gives 0.166, though the three came out in the measured order. From the stack with no layer, which wasn't the check's zero, they were 0.05 V off. The measured values were interpolated or scaled from other doses, and the other elements and quantities are unchecked at this one. Measured with Dy alone, in other stacks: about −0.25 V from a 1 nm cap, of which an unknown share reached the interface (Van Elshocht et al., Journal of Vacuum Science and Technology B 27, 209, 2009). Measured with Gd alone, in other stacks: about −0.35 V from a cap of unknown dose, though +0.11 V without the gate's silicon overlayer (Caraveo-Frescas et al., Applied Physics Letters, 2012).", "limits": "There is no silicon channel, gate metal or fixed charge, and the layer was put at the interface by hand. The potentials have no explicit long-range electrostatics. PET-MAD's energies favour large dipoles more than r²SCAN's do, so it probably exaggerates differences between layers. The slab's free faces can set its gap. The melt's height is fixed by an assumed volume for each oxide, which the added thickness mostly repeats.", "note": "This is one small glass. Its step scatters from glass to glass by 0.6 to 1.2 V, depending on the layer, so only the mean of many is a prediction. A state's shares are of its weight inside VASP's PAW spheres, and another division would give other shares.", "caution": "Some of these results are doubtful; see the notes after them.", "zero_of_the_shifts": "The blank only adds HfO₂ to HfO₂, which should shift nothing, yet its vacuum step lies 0.21 ± 0.05 V from that of the stack with no layer, for an unknown cause. So the zero of these shifts is unsure by about that much, and those from the blank were mostly more negative than the measured ones.", "threshold_shift_of_all_cells_V": {"mean": -0.305, "standard_error": 0.072, "cells": 127, "mean_from_the_stack_with_no_layer": -0.09}, "r2SCAN": {"vacuum_step_hafnia_less_silica_eV": -1.012, "slab_gap_eV": 3.673, "highest_filled_state_shares": {"O": 0.83, "Si": 0.0, "Hf": 0.0, "Dy": 0.15, "Gd": 0.01}, "lowest_empty_state_shares": {"O": 0.17, "Si": 0.0, "Hf": 0.82, "Dy": 0.0, "Gd": 0.01}, "threshold_shift_V": -0.775, "largest_force_left_eV_per_angstrom": 0.405, "dopants": {"Dy": {"effective_coordination_number": 4.38, "oxygen_bond_angstrom": 2.21, "share_of_its_oxygens_on_Si": 0.5, "share_of_its_oxygens_on_Hf": 0.6}, "Gd": {"effective_coordination_number": 5.18, "oxygen_bond_angstrom": 2.261, "share_of_its_oxygens_on_Si": 0.2, "share_of_its_oxygens_on_Hf": 0.9}}, "Si_O_Si_bridges": 44, "oxygens_on_one_Si": 8, "O_O_bonds": 0}, "structure_from_the_learned_potentials": {"cell_angstrom": [10.5, 10.5, 28.0], "elements": "O O O O O Si Si O Si Si Si Si O O O O O O Si O O O Si O Si Si O Si Si O O O O O O Si O O O O Si O O O O Si Si Si O O O Si Si Si O O O O O O O Si O O O Si O O Si Si O O Hf O O O Hf Hf O O O O Hf O O Hf O O Hf O Hf O O O Hf O O O O O Hf Hf O O O O O O O Hf O O O O O O O Hf Hf Hf Hf O O O O O Hf O O Hf Hf O O Hf Hf O O Hf Hf O Hf Hf O O Dy O O Gd O O O O Dy Gd", "tags": "0001110111010010110000111011001110100011000101001010110000100111100011111221121121211121112222111222211222222112111211222111222222121121121112211111111111", "positions_angstrom": [[0.65, 7.372, 8.702], [7.923, 1.244, 8.93], [8.606, 9.774, 5.917], [2.564, 3.107, 13.322], [3.072, 10.483, 10.914], [7.692, 6.997, 10.115], [7.054, 9.508, 6.36], [6.669, 8.022, 10.852], [8.263, 2.806, 9.272], [3.935, 2.295, 13.683], [3.577, 5.791, 7.292], [4.586, 0.376, 11.324], [9.646, 9.429, 8.225], [1.666, 3.479, 5.365], [9.103, 7.754, 10.226], [0.365, 2.667, 7.463], [5.069, 3.489, 14.257], [5.439, 7.174, 12.94], [6.63, 6.561, 7.095], [2.725, 1.775, 6.987], [2.504, 6.864, 6.693], [7.392, 6.573, 8.54], [0.937, 2.952, 13.66], [0.925, 1.455, 11.198], [6.953, 4.328, 11.517], [6.426, 0.661, 8.668], [5.526, 0.589, 10.014], [0.536, 3.005, 10.873], [10.016, 9.482, 6.657], [9.395, 3.806, 5.593], [9.7, 3.027, 9.959], [7.466, 3.56, 12.874], [7.764, 5.653, 11.051], [0.58, 0.2, 6.474], [8.395, 1.167, 16.98], [1.262, 1.297, 7.477], [8.175, 3.65, 7.906], [7.003, 2.709, 5.666], [7.08, 3.29, 10.292], [3.51, 6.054, 11.198], [0.353, 3.848, 6.317], [1.536, 0.612, 8.905], [5.041, 6.431, 7.384], [5.145, 9.66, 12.187], [3.737, 4.37, 6.546], [6.249, 8.498, 12.38], [5.783, 1.675, 5.976], [3.136, 2.977, 5.981], [5.455, 4.736, 11.947], [4.432, 2.27, 5.248], [0.529, 1.483, 14.102], [7.929, 3.869, 6.319], [4.499, 5.944, 12.458], [1.556, 0.193, 10.437], [6.676, 9.743, 7.933], [6.801, 7.912, 6.19], [5.627, 1.62, 7.61], [6.175, 0.134, 5.534], [3.623, 1.259, 14.862], [0.434, 5.36, 6.933], [0.163, 8.031, 6.24], [10.269, 8.505, 9.435], [0.64, 9.355, 10.521], [3.514, 5.733, 13.796], [1.614, 8.714, 16.791], [0.928, 6.899, 7.146], [2.892, 5.455, 8.724], [7.207, 5.324, 6.208], [6.775, 3.31, 14.322], [2.258, 5.439, 10.266], [1.804, 3.834, 10.287], [1.086, 6.215, 11.049], [9.533, 4.989, 15.683], [1.545, 0.045, 20.739], [10.289, 8.151, 22.749], [6.745, 6.382, 19.05], [5.12, 4.926, 18.606], [3.292, 1.462, 21.222], [2.24, 6.007, 16.758], [10.163, 4.393, 17.534], [6.793, 0.092, 22.694], [7.07, 3.963, 18.402], [10.29, 6.71, 21.225], [7.346, 9.054, 13.418], [5.126, 1.074, 17.155], [8.629, 5.346, 18.669], [5.04, 7.825, 20.935], [1.827, 0.867, 16.978], [1.373, 10.312, 18.596], [4.574, 1.69, 12.308], [5.041, 9.298, 22.324], [8.552, 5.297, 20.739], [3.291, 0.093, 22.695], [8.538, 7.823, 20.937], [3.361, 2.146, 17.218], [3.333, 1.21, 19.089], [10.278, 6.708, 14.988], [6.787, 8.151, 22.752], [5.041, 2.576, 20.932], [6.793, 5.341, 22.694], [5.041, 4.048, 22.322], [1.587, 5.139, 18.506], [10.137, 9.16, 18.315], [10.294, 5.342, 22.699], [3.291, 5.343, 22.697], [3.292, 8.153, 22.75], [8.552, 0.045, 20.739], [1.544, 5.295, 20.74], [10.293, 0.091, 22.697], [10.072, 8.214, 16.414], [10.201, 9.59, 15.067], [8.542, 2.574, 20.937], [3.195, 3.888, 18.626], [10.288, 1.072, 19.146], [3.24, 6.434, 19.091], [1.541, 7.823, 20.938], [5.041, 3.639, 16.908], [3.236, 7.756, 17.494], [3.29, 6.713, 21.224], [6.789, 6.712, 21.225], [1.542, 9.298, 22.324], [4.856, 6.193, 16.983], [0.414, 4.117, 14.671], [6.938, 1.849, 14.972], [5.046, 0.049, 20.739], [10.293, 2.901, 22.746], [8.542, 9.297, 22.324], [6.79, 2.902, 22.748], [1.544, 2.574, 20.935], [1.544, 4.047, 22.324], [8.549, 10.442, 18.573], [3.294, 2.901, 22.748], [3.152, 9.17, 18.932], [3.775, 4.894, 15.664], [6.79, 1.464, 21.223], [10.413, 6.319, 19.139], [6.804, 9.257, 18.787], [8.545, 4.047, 22.324], [4.991, 10.234, 18.668], [6.794, 1.303, 19.072], [6.765, 2.279, 17.236], [10.293, 1.46, 21.222], [5.042, 5.298, 20.738], [2.53, 3.529, 16.047], [1.365, 6.751, 13.171], [8.177, 9.085, 16.504], [2.047, 8.576, 13.641], [6.667, 7.732, 17.236], [0.169, 3.556, 12.338], [4.816, 8.87, 17.027], [7.6, 4.284, 15.362], [8.598, 6.485, 16.996], [1.791, 10.324, 14.843], [8.277, 10.491, 14.83]]}, "structure_after_r2SCAN": {"cell_angstrom": [10.5, 10.5, 28.0], "elements": "O O O O O Si Si O Si Si Si Si O O O O O O Si O O O Si O Si Si O Si Si O O O O O O Si O O O O Si O O O O Si Si Si O O O Si Si Si O O O O O O O Si O O O Si O O Si Si O O Hf O O O Hf Hf O O O O Hf O O Hf O O Hf O Hf O O O Hf O O O O O Hf Hf O O O O O O O Hf O O O O O O O Hf Hf Hf Hf O O O O O Hf O O Hf Hf O O Hf Hf O O Hf Hf O Hf Hf O O Dy O O Gd O O O O Dy Gd", "tags": "0001110111010010110000111011001110100011000101001010110000100111100011111221121121211121112222111222211222222112111211222111222222121121121112211111111111", "positions_angstrom": [[0.65, 7.372, 8.702], [7.923, 1.244, 8.93], [8.606, 9.774, 5.917], [2.641, 2.892, 13.646], [3.046, 10.288, 10.83], [7.666, 6.907, 10.121], [7.054, 9.508, 6.36], [6.562, 7.843, 10.832], [8.256, 2.803, 9.264], [4.008, 1.956, 13.681], [3.577, 5.791, 7.292], [4.553, 0.178, 11.251], [9.646, 9.429, 8.225], [1.666, 3.479, 5.365], [9.041, 7.728, 10.218], [0.365, 2.667, 7.463], [5.13, 3.135, 14.165], [5.318, 7.015, 12.944], [6.63, 6.561, 7.095], [2.725, 1.775, 6.987], [2.504, 6.864, 6.693], [7.392, 6.573, 8.54], [1.001, 2.476, 13.63], [0.907, 1.369, 11.15], [6.934, 4.231, 11.482], [6.426, 0.661, 8.668], [5.523, 0.486, 9.995], [0.558, 2.924, 10.849], [10.016, 9.482, 6.657], [9.395, 3.806, 5.593], [9.658, 3.019, 10.037], [7.458, 3.332, 12.748], [7.778, 5.557, 11.052], [0.58, 0.2, 6.474], [8.446, 0.521, 16.806], [1.262, 1.297, 7.477], [8.175, 3.65, 7.906], [7.003, 2.709, 5.666], [7.012, 3.267, 10.201], [3.306, 5.819, 11.354], [0.353, 3.848, 6.317], [1.536, 0.612, 8.905], [5.041, 6.431, 7.384], [5.118, 9.507, 12.167], [3.737, 4.37, 6.546], [6.163, 8.292, 12.362], [5.783, 1.675, 5.976], [3.136, 2.977, 5.981], [5.438, 4.628, 11.911], [4.432, 2.27, 5.248], [0.777, 0.905, 13.749], [7.929, 3.869, 6.319], [4.43, 5.738, 12.52], [1.534, 0.1, 10.404], [6.676, 9.743, 7.933], [6.801, 7.912, 6.19], [5.627, 1.62, 7.61], [6.175, 0.134, 5.534], [3.715, 0.888, 14.827], [0.434, 5.36, 6.933], [0.163, 8.031, 6.24], [10.216, 8.466, 9.428], [0.574, 9.308, 10.517], [3.531, 5.399, 13.862], [1.736, 8.093, 16.608], [0.928, 6.899, 7.146], [2.892, 5.455, 8.724], [7.207, 5.324, 6.208], [6.824, 3.054, 14.226], [2.198, 5.292, 10.202], [1.824, 3.673, 10.165], [0.922, 5.984, 10.88], [9.524, 4.488, 15.53], [1.662, -0.784, 20.527], [10.406, 7.321, 22.537], [6.829, 5.675, 18.811], [5.191, 4.234, 18.414], [3.409, 0.632, 21.01], [2.21, 5.429, 16.604], [10.048, 3.67, 17.32], [6.911, -0.737, 22.482], [7.125, 3.271, 18.183], [10.407, 5.881, 21.013], [7.331, 8.754, 13.351], [5.207, 0.381, 16.999], [8.732, 4.664, 18.488], [5.158, 6.996, 20.723], [1.931, 0.202, 16.821], [1.486, 9.573, 18.392], [4.464, 1.495, 12.212], [5.159, 8.469, 22.112], [8.67, 4.467, 20.528], [3.408, -0.737, 22.483], [8.655, 6.993, 20.726], [3.436, 1.489, 17.167], [3.429, 0.427, 18.911], [10.389, 6.109, 14.742], [6.905, 7.322, 22.54], [5.158, 1.747, 20.72], [6.91, 4.512, 22.482], [5.159, 3.218, 22.11], [1.721, 4.297, 18.254], [10.237, 8.44, 18.105], [10.411, 4.512, 22.487], [3.409, 4.514, 22.485], [3.409, 7.323, 22.538], [8.67, -0.784, 20.528], [1.661, 4.466, 20.528], [10.411, -0.739, 22.485], [10.215, 7.612, 16.194], [10.374, 9.031, 14.863], [8.659, 1.744, 20.725], [3.404, 3.147, 18.665], [10.399, 0.31, 18.937], [3.35, 5.669, 18.877], [1.658, 6.994, 20.726], [5.018, 2.939, 16.727], [3.317, 7.065, 17.331], [3.407, 5.883, 21.012], [6.906, 5.883, 21.013], [1.659, 8.468, 22.112], [4.834, 5.483, 16.741], [0.219, 3.232, 14.778], [7.134, 1.611, 14.877], [5.163, -0.78, 20.527], [10.41, 2.071, 22.534], [8.659, 8.467, 22.112], [6.907, 2.073, 22.536], [1.661, 1.744, 20.723], [1.661, 3.217, 22.112], [8.643, 9.715, 18.356], [3.411, 2.072, 22.537], [3.262, 8.42, 18.767], [3.652, 4.249, 15.57], [6.908, 0.634, 21.012], [10.566, 5.482, 18.958], [6.91, 8.519, 18.513], [8.662, 3.218, 22.112], [5.103, 9.485, 18.456], [6.903, 0.537, 18.889], [6.802, 1.598, 17.096], [10.41, 0.631, 21.01], [5.16, 4.468, 20.526], [2.33, 3.035, 16.439], [1.426, 6.365, 12.983], [8.336, 8.479, 16.279], [2.232, 8.144, 13.399], [6.779, 7.023, 16.912], [0.424, 3.42, 12.386], [4.884, 8.174, 16.826], [7.545, 4.169, 15.166], [8.849, 5.963, 16.899], [1.938, 9.779, 14.682], [8.483, 10.075, 14.702]]}, "notes_on_the_results": {"known_limit": "Where our DFT code holds a lanthanide's 4f shell in the core, it uses pslibrary's PAW files with an added f projector. That projector was set by agreement with VASP, so a repeat in VASP isn't wholly independent. "}, "run_times": ["melt and quench of 2 cells with the learned potential PET-MAD, 64 runs (154 atoms): 1,922 to 4,210 s each on 4 vCPUs (AMD EPYC, Intel Xeon).", "r²SCAN relaxation in VASP, 128 runs (154 atoms): 624 to 10,352 s each on 16 vCPUs (AMD EPYC, Intel Xeon).", "HSE06 single point in VASP, 4 runs (154 atoms): 999 to 1,909 s each on 16 vCPUs (AMD EPYC, Intel Xeon)."]}